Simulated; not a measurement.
{"formula": "Pd2NiGa", "space_group": "Fmmm", "property": "altermagnetism and spin splitting", "method": {"name": "r²SCAN", "program": "dft", "known_error": "Its classing of a given order agreed with a second analysis for all 137 antiferromagnets in our tests, so it is as sure as the calculated order and structure."}, "notes": ["In the calculated order, spins are opposed in all of the Ni–Ni pairs at 3.38 Å and in none at 3.51 Å. The real crystal's pattern can be another.", "The remaining notes are on the crystal's structure and ground state.", "r²SCAN can give a metal moments that are too large, or that the real one lacks, and can choose the wrong order."], "caution": "The crystal's structure or ground state is in some doubt; see the notes after the results.", "structure": {"cell": {"a": 6.947, "b": 7.797, "c": 7.978}, "sites": [["Pd", "8f", 0.25, 0.25, 0.25], ["Pd", "8g", 0.2048, 0, 0], ["Ni", "8h", 0, 0.2831, 0], ["Ga", "8i", 0, 0, 0.2727]], "relaxed_in": "r²SCAN", "starting_structure": "a calculated one from the Alexandria database"}, "values": {"is_altermagnet": false, "largest_spin_moment_within_a_sphere_μB": 0.58}, "ground_state": {"method": "r²SCAN", "program": "dft", "energy_above_hull_meV_per_atom": 94, "magnetic_order": "antiferromagnetic", "kind_of_order_is_decided_in_this_method": false}, "notes_on_the_results": {"notes": ["It isn't an altermagnet, since a translation takes one spin's atoms to the other's, which makes the two spins' bands the same at every k-point. None of the orders that were searched is one.", "The remaining notes are on the crystal's structure and ground state.", "The magnetic order is undecided, since the lowest states are too close to rank with confidence."]}}